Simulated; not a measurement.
{"formula": "Cs2GeSe4", "space_group": "C2/m", "property": "electronic permittivity and Born charges", "method": {"name": "HSE06 perturbation theory, with the ions held, on the structure from r²SCAN+rVV10", "program": "dft", "known_error": "In our tests of HSE06 on 19 crystals without moments, the electronic permittivity was typically 2% from the measured one, and at worst 35% too low."}, "notes": ["The indices and the reflectance, at normal incidence, hold well below the gap and above the vibrations, and the polarisability is by Clausius and Mossotti's relation. A single permittivity is a mean over directions, and the single index and the reflectance follow from the mean electronic permittivity. The principal indices are listed lowest first, and the birefringence is their spread.", "Tensors have x along a and y in the plane of a and b, and a Born tensor is that of the atom at its site's listed position, with a row for each direction of the field. An element's sites are numbered in the structure's order.", "The structure's stability wasn't tested in HSE06.", "The remaining notes are on the crystal's structure and ground state.", "The gap in r²SCAN+rVV10 is typically 20 to 30% too narrow, by our tests."], "caution": "Some of these results are doubtful; see the notes after them.", "structure": {"cell": {"a": 15.293, "b": 7.615, "c": 10.082, "beta": 121.8}, "sites": [["Cs", "4i", 0.0897, 0, 0.3555], ["Cs", "4i", 0.3407, 0, 0.2157], ["Ge", "4i", 0.3415, 0, 0.7966], ["Se", "4i", 0.182, 0, 0.7689], ["Se", "4i", 0.3736, 0, 0.5995], ["Se", "8j", 0.0863, 0.2489, 0.0319]], "relaxed_in": "r²SCAN+rVV10", "starting_structure": "a calculated one from the Materials Project"}, "values": {"electronic_permittivity": 4.14, "refractive_index": 2.03, "principal_refractive_indices": [1.968, 1.984, 2.144], "birefringence": 0.176, "reflectance_below_the_gap": 0.116, "electronic_polarisability_Å3_per_formula_unit": 30.4, "electronic_permittivity_tensor": [[4.48, 0, 0.25], [0, 3.87, 0], [0.25, 0, 4.05]], "born_charges_e": [{"site": "Cs1", "mean": 1.36, "tensor": [[1.14, 0, 0.27], [0, 1.39, 0], [0.17, 0, 1.56]]}, {"site": "Cs2", "mean": 1.35, "tensor": [[1.57, 0, -0.24], [0, 1.23, 0], [-0.18, 0, 1.25]]}, {"site": "Ge", "mean": 2.14, "tensor": [[2.24, 0, 0.26], [0, 1.77, 0], [-0.54, 0, 2.43]]}, {"site": "Se1", "mean": -1.74, "tensor": [[-2.48, 0, -0.38], [0, -1.25, 0], [-0.4, 0, -1.5]]}, {"site": "Se2", "mean": -1.57, "tensor": [[-1.55, 0, 0.24], [0, -1.14, 0], [0.66, 0, -2.03]]}, {"site": "Se3", "mean": -0.77, "tensor": [[-0.46, 0.09, -0.07], [0.3, -1.0, -0.22], [0.14, -0.21, -0.85]]}]}, "ground_state": {"method": "r²SCAN+rVV10", "program": "dft", "energy_above_hull_meV_per_atom": 0, "magnetic_order": "none"}, "notes_on_the_results": {"notes": ["Those differ slightly, which adds to the error of any difference between the runs, and can by itself fail a check.", "The field's k-mesh was a little too coarse. So HSE06's response is corrected by two thirds of the change that r²SCAN shows from that mesh to a converged one, since HSE06's electronic permittivity changed by about that share in our tests. Uncorrected, the mean electronic permittivity is 4.08.", "The remaining notes are on the crystal's structure and ground state.", "Learned potentials relaxed some other structures of this formula and put them higher, and DFT didn't calculate them, so one may still be lower."]}, "run_times": {"this_property": ["HSE06 single point (14 atoms, 12 k-points): 22 s on 16 vCPUs (Intel Xeon).", "HSE06 DFPT permittivity and Born charges with their ground state (14 atoms, 12 k-points): 19 min on 32 vCPUs (AMD EPYC).", "r²SCAN DFPT permittivity and Born charges with their ground state (14 atoms, 12 k-points): 2.0 min on 16 vCPUs (AMD EPYC).", "r²SCAN DFPT permittivity and Born charges with their ground state (14 atoms, 36 k-points, further k-points of its own for the field's response): 75 s on 16 vCPUs (AMD EPYC).", "Together these used 11 vCPU-hours."]}}